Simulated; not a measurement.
{"formula": "ZnS", "space_group": "P3m1", "property": "band gap", "method": {"name": "HSE06, without phonons or spin–orbit coupling, but for the values that name the coupling", "program": "dft", "known_error": "In our tests on 150 semiconductors to which it gave 1 to 4 eV, HSE06 missed the measured gap by 0.3 eV on average, and was up to about 1 eV too narrow in ionic ones."}, "structure": {"cell": {"a": 3.811, "c": 74.723}, "sites": [["Zn", "1a", 0, 0, 0], ["Zn", "1a", 0, 0, 0.0834], ["Zn", "1a", 0, 0, 0.2083], ["Zn", "1a", 0, 0, 0.2918], ["Zn", "1a", 0, 0, 0.4167], ["Zn", "1a", 0, 0, 0.5001], ["Zn", "1a", 0, 0, 0.6251], ["Zn", "1a", 0, 0, 0.75], ["Zn", "1a", 0, 0, 0.875], ["Zn", "1b", "1/3", "2/3", 0.0417], ["Zn", "1b", "1/3", "2/3", 0.1667], ["Zn", "1b", "1/3", "2/3", 0.3334], ["Zn", "1b", "1/3", "2/3", 0.4584], ["Zn", "1b", "1/3", "2/3", 0.5834], ["Zn", "1b", "1/3", "2/3", 0.7083], ["Zn", "1b", "1/3", "2/3", 0.7918], ["Zn", "1b", "1/3", "2/3", 0.9167], ["Zn", "1c", "2/3", "1/3", 0.1251], ["Zn", "1c", "2/3", "1/3", 0.25], ["Zn", "1c", "2/3", "1/3", 0.375], ["Zn", "1c", "2/3", "1/3", 0.5418], ["Zn", "1c", "2/3", "1/3", 0.6667], ["Zn", "1c", "2/3", "1/3", 0.8334], ["Zn", "1c", "2/3", "1/3", 0.9584], ["S", "1a", 0, 0, 0.0312], ["S", "1a", 0, 0, 0.1146], ["S", "1a", 0, 0, 0.2396], ["S", "1a", 0, 0, 0.323], ["S", "1a", 0, 0, 0.4479], ["S", "1a", 0, 0, 0.5313], ["S", "1a", 0, 0, 0.6563], ["S", "1a", 0, 0, 0.7813], ["S", "1a", 0, 0, 0.9063], ["S", "1b", "1/3", "2/3", 0.073], ["S", "1b", "1/3", "2/3", 0.1979], ["S", "1b", "1/3", "2/3", 0.3646], ["S", "1b", "1/3", "2/3", 0.4897], ["S", "1b", "1/3", "2/3", 0.6146], ["S", "1b", "1/3", "2/3", 0.7396], ["S", "1b", "1/3", "2/3", 0.823], ["S", "1b", "1/3", "2/3", 0.9479], ["S", "1c", "2/3", "1/3", 0.1563], ["S", "1c", "2/3", "1/3", 0.2813], ["S", "1c", "2/3", "1/3", 0.4063], ["S", "1c", "2/3", "1/3", 0.573], ["S", "1c", "2/3", "1/3", 0.6979], ["S", "1c", "2/3", "1/3", 0.8646], ["S", "1c", "2/3", "1/3", 0.9896]], "relaxed_in": "r²SCAN", "starting_structure": "a calculated one from the Materials Project"}, "values": {"band_gap_eV": 3.39, "gap_type": "direct", "valence_top_at": "Γ", "conduction_bottom_at": "Γ", "least_direct_gap_eV": 3.39, "band_gap_with_spin_orbit_eV": 3.37}, "measured": ["Measured on ZnS (phase not stated): band gap 3.7 eV (bulk).", "Measured on ZnS (cubic, F-43m): band gap 3.68 eV (298 K).", "Measured on ZnS (zincblende, F-43m): band gap 3.8 eV (direct).", "Measured on ZnS (sphalerite, F-43m): band gap 3.6 eV.", "Measured on ZnS (sphalerite, F-43m): band gap 3.54 eV (298 K)."], "ground_state": {"method": "r²SCAN", "program": "dft", "energy_above_hull_meV_per_atom": 0, "band_gap_eV": 2.71, "magnetic_order": "none"}, "notes_on_the_results": {"notes": ["The gap with spin–orbit coupling is HSE06's, less the 0.02 eV that the coupling takes from the gap in r²SCAN on this structure."]}, "run_times": {"this_property": ["HSE06 single point (48 atoms, 25 k-points): 88 s on 32 vCPUs (Intel Xeon).", "r²SCAN+SOC single point with band energies (48 atoms, 36 k-points, with a search for the band edges over many further k-points): 3.0 min on 16 vCPUs (AMD EPYC).", "Together these used 94 vCPU-minutes.", "Of these, the runs added for a study of the band edges with spin–orbit coupling (methods run: r²SCAN+SOC) used 47 vCPU-minutes.", "A calculation may also rest on runs that weren't added for it."]}}